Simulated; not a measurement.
{"formula": "TbZn", "space_group": "Pm-3m", "property": "electron–phonon coupling and superconductivity", "method": {"name": "An attempt at harmonic phonons and their coupling to the electrons by linear response in r²SCAN, without spin–orbit coupling, and then at the isotropic Eliashberg equations, with an assumed μ* of 0.13, the conventional value (arXiv:cond-mat/9604124), which we take at the phonons' root mean square energy", "program": "our DFT code", "known_error": "In our tests on 39 superconductors it gave 0.3 to 5.5 times the measured transition temperature, and typically 1.3 times, on 20 its λ was typically 1.5 times the value inferred from experiment, and a few metals that hardly superconduct, or don't, got transitions of up to 12 K, but no crystal in those tests has 4f moments."}, "notes": ["Our DFT code relaxed the crystal again in r²SCAN, where its volume is the same. Linear response gave its harmonic phonons and their coupling to the electrons, on a mesh that stands for a supercell 15 Å wide. The electrons' smearing of 0.4 eV, with which the phonons were calculated, can hide a weak charge-density wave. For the sums over the Fermi surface, the phonons and their coupling were interpolated onto a much denser mesh.", "The remaining notes are on the crystal's structure and ground state.", "Tb is calculated as trivalent, with its 4f electrons held in the core, so their moment and levels are left out. Its PAW file is pslibrary's, regenerated with an added f projector that was set by agreement with VASP."], "caution": "Some of these results are doubtful; see the notes after them.", "structure": {"cell": {"a": 3.561}, "sites": [["Tb", "1a", 0, 0, 0], ["Zn", "1b", 0.5, 0.5, 0.5]], "relaxed_in": "r²SCAN", "starting_structure": "a measured one from the Crystallography Open Database"}, "values": {"electron_phonon_coupling_lambda": null, "superconducting_temperature_without_4f_moments_K": null}, "ground_state": {"method": "r²SCAN", "program": "our DFT code", "energy_above_hull_meV_per_atom": 0, "magnetic_order_without_4f_moments": "ferromagnetic", "kind_of_order_is_decided_in_this_method": false}, "notes_on_the_results": {"notes": ["No value is given. The ground state has moments, which a run in PBEsol didn't keep, and this calculation is of the crystal without them.", "The run's numbers follow all the same. They may be far off.", "Coupling: λ = 1.05, with 1.50 states per eV per atom at r²SCAN's Fermi level. The density of states is averaged over much less than 0.1 eV, and a mean over that range differs from it. The phonons that couple have a logarithmic mean of 9.8 meV and a root mean square of 11.8 meV, so λ⟨ω²⟩ = 148 meV². That product goes inversely as the mass of the atoms that move, so it weighs light atoms most, and compares the strength of scattering only between crystals of like masses. The highest phonon is 17.4 meV.", "Phonons under 10.9 meV give half of λ. By wavevector, the 31% of the zone that couples most strongly gives half. The three lowest of the 6 branches give 55%. By the atoms that move, Tb gives 0.53 and Zn gives 0.53.", "Transition: the isotropic Eliashberg equations give 7.4 K with an assumed repulsion of μ* = 0.13 at the phonons' root mean square energy, 8.8 K with 0.10 and 6.1 K with 0.16. McMillan's formula gives 7.5 K, and Allen and Dynes's 7.9 K.", "The anisotropic equations, which let the gap vary over the Fermi surface as it can in a clean crystal, and follow the density of states away from the Fermi level, give 8.6 K. At a quarter of that temperature, the middle 90% of the states at the Fermi level have gaps of 1.07 to 1.74 meV, a spread of 47% of their mean.", "The coupling makes the electrons 1 + λ = 2.05 times as heavy, and with that their heat capacity over the temperature is γ = 14.50 mJ/(mol K²) per formula unit. The bands alone give a plasma energy of E = 4.2 eV and a Fermi speed of v = 0.32 × 10⁶ m/s, in the mean over directions. Without defects, the London penetration depth is then ħc√(1 + λ)/E = 68 nm. Mitrović's fit gives a superconducting gap of Δ = 1.24 meV for the isotropic transition, and so a coherence length of ħv/(πΔ(1 + λ)) = 26.1 nm.", "With an eighth of the points on the mesh for the Fermi surface, λ comes out within 1%, and the transition 0.1 K lower. The full mesh's density of states is within 3% of the converged one. The phonons' own mesh wasn't refined. At q = (0.5, 0, 0) and q = (0.5, 0.5, 0) in the reciprocal axes of the cell that is given, where a distortion would double the primitive cell, the phonons are merely interpolated, so an instability there could be missed.", "The Fermi level lies on a narrow peak, where the density of states is 57% above its mean over about 0.2 eV either way. The smeared phonons don't feel that peak, and scattering would wash it out, so λ may be too high. The 4f moments of Tb, which would break the pairs and could remove any transition, are left out.", "The remaining notes are on the crystal's structure and ground state.", "The magnetic order is undecided, since the lowest states are too close to rank with confidence. DFT often gives a metal weak moments, outside its 4f shells, that the real one lacks, so this one's may not be real. In the real crystal, ordered 4f spins can induce such weak moments, and set their order."]}, "run_times": {"this_property": ["Our DFT code, r²SCAN single point (2 atoms, 256 k-points): 5 s on 4 vCPUs (Intel Xeon).", "Our DFT code, r²SCAN relaxation, 2 runs (2 atoms): 6 s (2,048 k-points, 3 steps) and 7 s (4,394 k-points, 2 steps) on 4 vCPUs (Intel Xeon).", "Our DFT code, r²SCAN DFPT electron–phonon coupling with its ground state, Boltzmann resistivity and Eliashberg equations (2 atoms, 1,458 k-points, 54-point q-mesh, 27,648-point fine k- and q-mesh): 2.1 min on 16 vCPUs (AMD EPYC).", "Together these used 34 vCPU-minutes."]}}